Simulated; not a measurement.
{"formula": "C18H15FN2O2", "space_group": "P-1", "property": "spin–orbit splittings at the band edges", "method": {"name": "r²SCAN with spin–orbit coupling", "program": "dft", "known_error": "In our tests on 11 semiconductors with no atom heavier than tellurium, r²SCAN's split-off energies were typically 5% under the measured ones (in Carrier and Wei, arXiv:cond-mat/0403409), while its gaps are usually too narrow, and its spin splittings have had only one test against measurement (Sakano et al., arXiv:1205.3005)."}, "notes": ["The bands, and so the gap, were made self-consistent with spin–orbit coupling, with no atom moved.", "The crystal has an inversion, which with time reversal keeps every level twofold, so no band's spins are split.", "Coordinates of k are in the reciprocal axes of the conventional cell.", "The remaining notes are on the crystal's structure and ground state.", "In a crystal of molecules, the gap in r²SCAN+rVV10 was typically 35 to 45% narrower than by G₀W₀ in our tests."], "structure": {"cell": {"a": 7.548, "b": 9.326, "c": 10.817, "alpha": 106.42, "beta": 91.85, "gamma": 101.17}, "sites": [["C", "2i", 0.0256, 0.2444, 0.2301], ["C", "2i", 0.0546, 0.7378, 0.6539], ["C", "2i", 0.0772, 0.8432, 0.8856], ["C", "2i", 0.0818, 0.8828, 0.3385], ["C", "2i", 0.1594, 0.644, 0.2541], ["C", "2i", 0.2078, 0.5404, 0.1377], ["C", "2i", 0.2216, 0.3191, 0.229], ["C", "2i", 0.2355, 0.8053, 0.6525], ["C", "2i", 0.2335, 0.5601, 0.0171], ["C", "2i", 0.2588, 0.9102, 0.8864], ["C", "2i", 0.2829, 0.4262, 0.9443], ["C", "2i", 0.295, 0.4744, 0.7304], ["C", "2i", 0.3339, 0.8878, 0.7691], ["C", "2i", 0.3229, 0.3839, 0.8094], ["C", "2i", 0.3277, 0.4315, 0.6009], ["C", "2i", 0.387, 0.2506, 0.7564], ["C", "2i", 0.3878, 0.2969, 0.5481], ["C", "2i", 0.4181, 0.2073, 0.6268], ["H", "2i", 0.0256, 0.1716, 0.6145], ["H", "2i", 0.0218, 0.3311, 0.437], ["H", "2i", 0.0157, 0.857, 0.9765], ["H", "2i", 0.0354, 0.9648, 0.2981], ["H", "2i", 0.2003, 0.9391, 0.4079], ["H", "2i", 0.22, 0.6595, 0.9888], ["H", "2i", 0.2735, 0.3994, 0.3232], ["H", "2i", 0.2975, 0.7895, 0.5621], ["H", "2i", 0.2446, 0.5777, 0.7697], ["H", "2i", 0.3058, 0.2342, 0.2027], ["H", "2i", 0.3395, 0.9786, 0.9756], ["H", "2i", 0.3041, 0.5031, 0.5411], ["H", "2i", 0.4126, 0.183, 0.8186], ["H", "2i", 0.4111, 0.2624, 0.4465], ["H", "2i", 0.4676, 0.1032, 0.5875], ["O", "2i", 0.1302, 0.7715, 0.2303], ["O", "2i", 0.1473, 0.6202, 0.3586], ["N", "2i", 0.2441, 0.4012, 0.1327], ["N", "2i", 0.2882, 0.3303, 0.0163], ["F", "2i", 0.5124, 0.9495, 0.7688]], "relaxed_in": "r²SCAN+rVV10", "starting_structure": "a measured one from the Crystallography Open Database"}, "values": {"r²SCAN_gap_without_the_coupling_eV": 3.09, "r²SCAN_gap_with_the_coupling_eV": 3.09, "valence_top_at": "zone-boundary point k = (0.5, 0, 0)", "conduction_bottom_at": "zone-boundary point k = (0, 0.5, −0.5)", "valence_spin_splitting_meV": 0, "valence_spin_splitting_coefficient_α_eV_Å": 0, "conduction_spin_splitting_meV": 0, "conduction_spin_splitting_coefficient_α_eV_Å": 0}, "ground_state": {"method": "r²SCAN+rVV10", "program": "dft", "energy_above_hull_meV_per_atom": 245, "magnetic_order": "none"}, "notes_on_the_results": {"notes": ["Without the coupling, neither edge is a threefold level that lies clear of the other bands, so no split-off energy is given.", "The remaining notes are on the crystal's structure and ground state.", "Its volume ends 8% smaller than in the measured structure from which it began. The calculation leaves out thermal and zero-point expansion."]}, "run_times": {"this_property": ["r²SCAN single point, 2 runs (76 atoms): 19 s (18 k-points) and 32 s (60 k-points) on 16 vCPUs (Intel Xeon).", "r²SCAN single point with band energies, 2 runs (76 atoms, 18 k-points): 34 s (bands at 59 k-points) and 56 s (bands at 81 k-points) on 16 vCPUs (Intel Xeon).", "r²SCAN+SOC single point with band energies (76 atoms, 18 k-points, with a search for the band edges over many further k-points): 76 s on 16 vCPUs (Intel Xeon).", "Together these used 58 vCPU-minutes."]}}